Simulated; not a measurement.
{"formula": "Y3Ir7Si4", "space_group": "C2/m", "property": "Bader charges", "method": {"name": "r²SCAN, with Bader's analysis of the density", "program": "our DFT code", "known_error": "In our tests on over 100 crystals, our DFT code's and VASP's mean charges of an element differed by 0.01 e in the median, and by about 0.3 e at most, in perchlorates, where our DFT code's match a calculation with all the electrons."}, "notes": ["Sites are numbered by element in the order of the structure's list, and are given only where an element's atoms differ by 0.05 e or more.", "A Bader charge is not an oxidation state: in a salt it's usually smaller, and in an alloy it also counts how the atoms share the space.", "Our own script averages the atoms' charges, and gives any maximum of the density on a bond between two like atoms of a non-metal or metalloid to those atoms.", "Electrons between the atoms, as in an electride, count as an atom's unless the density has a maximum there.", "The values leave out spin–orbit coupling."], "values": {"mean_charges_e": {"Y": 1.78, "Ir": -1.26, "Si": 0.86}, "charges_of_unlike_sites_e": {"Ir1": -0.88, "Ir2": -1.3, "Ir3": -1.45, "Ir4": -1.21, "Si1": 0.67, "Si2": 1.06}, "mean_basin_volumes_Å3": {"Y": 13.1, "Ir": 20.6, "Si": 10.8}}, "structure": {"cell": {"a": 14.998, "b": 4.002, "c": 9.182, "beta": 124.49}, "sites": [["Y", "2a", 0, 0, 0], ["Y", "4i", 0.3273, 0, 0.3308], ["Ir", "2c", 0, 0, 0.5], ["Ir", "4i", 0.1629, 0, 0.4214], ["Ir", "4i", 0.3057, 0, 0.9548], ["Ir", "4i", 0.4953, 0, 0.7258], ["Si", "4i", 0.1139, 0, 0.834], ["Si", "4i", 0.3325, 0, 0.7193]], "relaxed_in": "r²SCAN", "starting_structure": "a calculated one from the Alexandria database"}, "ground_state": {"method": "r²SCAN", "program": "our DFT code", "energy_above_hull_meV_per_atom": 67, "magnetic_order": "none"}, "run_times": {"this_property": ["Our DFT code, r²SCAN single point with Bader charges (14 atoms, 384 k-points): 30 s on 16 vCPUs (AMD EPYC)."]}}